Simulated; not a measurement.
{"film": "Rh", "face": "Rh(111)", "precursor": "RhCl3", "co_reactants": ["AlH3(N(CH3)3)"], "about": "A calculated cycle of thermal atomic layer deposition (ALD), in growth on one face of the film itself, so it says nothing of nucleation on another material. Its values are calculated, and use a measurement only where they say so. The precursor and the process may never have been tried, and volatility wasn't calculated. * marks an adsorbed species, (g) a gas and (s) a solid. Formulas show which atoms are joined, and no multiple bonds.", "caveat": "In rev-vdW-DF2's tests of this slab with Cl, CO and an adatom, a finer k-mesh than the energies' moved an energy of adsorption by up to 0.01 eV (0.6%), a wider cell (where the site was the same) by 0.04 eV (2.1%), and more held layers by 0.06 eV (3.0%), where the percentages are of those energies' mean size. The clean slab has no moment in rev-vdW-DF2, but r²SCAN+rVV10 has a magnetic state that is 3 meV an atom lower, which isn't used.", "series": ["Thermal ALD on Rh(111) with AlH3(N(CH3)3), in which the metal's precursor changes", "Thermal ALD on Rh(111) from RhCl3, in which the co-reactant changes", "Thermal ALD from RhCl3 and AlH3(N(CH3)3), in which the film or its face changes"], "conditions": "RhCl3 at 10 Pa for 2 s, then AlH3(N(CH3)3) at 100 Pa for 10 s, each followed by 5 s in vacuum. Single RhCl3 units are in equilibrium with larger molecules, which are taken to land as such units with no barrier.", "method": {"slab": "The slab was cut from the crystal at rev-vdW-DF2's lattice (a = 3.811 Å), and is 6.6 Å thick, with its lowest 50% of atoms held.", "dft": "Plane-wave PAW DFT in our DFT code. Each adsorbed fragment and each step was calculated alone on a slab about 11 to 14 Å wide. Learned potentials proposed poses and paths, and rev-vdW-DF2 gave the structures and the adsorbates' harmonic vibrations. r²SCAN+rVV10, optB88-vdW and RPBE are single points on those. optB88-vdW is close kin to rev-vdW-DF2, so their agreement shows little. RPBE has no dispersion, and can leave a molecule unbound on those structures, which acts as a false barrier to its landing, so its kinetics means little for bulky precursors.", "network": "The steps were listed by rule: the loss of each ligand, the scissions of small fragments, chosen transfers of H and of ligands, and the ways to volatile products. A step outside that list may be faster. A metal complex or silane that any of our cycles doses is taken only in the pose in which it lands, even where a step makes it on the face. Some have a form that is lower by 0.2 to about 2 eV, so such a step can be far too slow. A larger ligand breaks down only by the one or two routes that a rough search with the learned potential PET-MAD found easiest, and takes H in one order. That choice matters: for one Ru precursor, adding other cycles' carbon fragments cut the growth 7 to 600 times, and the precursor's own deposition thousands of times. The co-reactant by itself runs on all this cycle's steps, which depend on the precursor's ligands, so its own deposit, and whether growth counts as self-limited, can differ greatly between cycles on one face.", "rates": "Harmonic transition-state theory, on the adsorbates' own modes less a saddle's lowest, with those under 50 cm⁻¹ raised to that, and ideal gases with their full entropy. There's no tunnelling, and equivalent paths count once. Diffusion and a molecule's landing in its adsorbed state are assumed to have no barrier. An atom joins or leaves a solid, with no barrier, as a bare adatom. On a flat face a lone one usually lies well above the solid, so the last ligand may leave more easily at a real step or island. A metal atom can also do so with one of the face's O, as at a kink, and in a further run with one halogen. Either can give etching, which may or may not be real. Where DFT's layers of a compound film's own elements, or of Al or Zn, gather into islands, atoms also pass straight between those and the solids, which can speed etching as well as growth, though a step's values are a lone adatom's. Other atoms first have to leave theirs.", "simulation": "Our own mean-field rate equations, with 15 sites a nm² and nothing fitted to measurements, ran from the clean face for up to 100 cycles. Residues can go on building up for thousands, so even a growth that isn't marked as still changing may later fall, or stop. By-products never return, one with a metal, Si or B but no C or H leaves no faster than its vapour pressure in that functional allows (where it isn't also a reactant, and the calculated solids and 100 Pa of O2 can make it up; RPBE's is often many powers of ten above the others', and can give false etching), and the face keeps its structure. In a cycle, residues stay on top and block the face, and a solid that their chemical potentials favour is only noted. The precursor was also run by itself, on the steps that all its cycles on this face share, and once more with its metal's carbides, nitrides, oxides and phosphides free to grow and one atomic layer of the film within reach. Any carbon of its own can also become graphite, with no barrier, in a third such run, and in no other. In those three its own O, and its N except on a nitride, are crowded as its other fragments are. No other solid has a surface of its own, so the model can miss the growth of an oxide that ends a real window. The cycles ended sooner only where they repeated exactly, or were very slow to integrate. Any others are marked as still changing if their deposit varied by over 5% plus 0.005 atoms a nm² in the last 30, unless they swing. A swing's mean can depend on the time steps. Bare foreign adatoms that are under 1e-20 a site name no solid, unless the face also holds islands of them, or bare carbon chains.", "crowding": "A fragment's binding weakens as in DFT's layers of it, or of one with the same two or more atoms other than H, and steeply beyond the densest, which a small cell can make too sharp for a large ligand. Any other, and NH3, is raised by the layer's spreading pressure times its van der Waals footprint, and if it's volatile by at most its binding. Any attraction in DFT's layers is left out, unless single atoms gather into islands. A gas with a calculated vapour pressure counts as volatile above 1e-4 Pa, a sharp switch that can itself start or stop the growth. Only this cycle's own layers lend their curves, so another cycle on this face may crowd the same fragment differently. A molecule that may lie on top of the layer takes almost no room, so one that evaporates slowly can pile up past a layer. A metal complex's saddle is raised as its reactants are, and any other by the mean of its two sides. There are no hydrogen bonds between unlike species, so NH3 and H2O are hindered too much. In 5678 of our rev-vdW-DF2 calculations of a fragment or a saddle in a layer of another, made after this rule was chosen, the mean rise was 0.52 eV, and 0.80 eV by this rule, whose mean error was 0.50 eV (77% of the rises' mean size). 40% of those layers were of O, CO, Cl or F, and 75% on pure metals. A full layer can jam, since a step's products need their whole size in it, which can give a false lack of growth. Growth can be very sensitive to those sizes: making one residue 7% smaller cut one cycle's a hundredfold, and giving fragments that differ only in H their own sizes, in place of one, moved some onsets by over 200 K, in several functionals alike. The model also assumes that H crowds only H, that bare metal atoms crowd only each other, that a co-reactant's own O, N, halogen, Si, B, Al or Zn species crowd only each other (but for O beside a halide or oxide precursor), and that all the rest crowd each other. In DFT's layers those groups do crowd each other. The assumption stands in for a real layer's defects and for reactions on top of it, so the groups' amounts can add up to more than a real face holds. One further run has a single group. Where a layer was calculated in two cells, and its lone fragment binds more strongly in the wider one than in the narrower, that gain is left out, as is any smaller repulsion. Once off its Al, the alane's amine is crowded with the precursor's residues, on its own layer's curve, but is raised by at most its binding."}, "checks_against_measurements": ["This model missed our pass mark against published processes (70% of each outcome right, and temperatures within 50 K, better than guessing their median and 75% in order). So did an earlier version, whose cases guided its changes. It ran at its own doses, on flat faces, and is fitted to no case, but wasn't built blind to any. Growth counted, self-limited or not, at any temperature that the paper tried, unless one foreign solid stayed favoured. The figures are rev-vdW-DF2's. Its new cases are too few for a pass. Of 6 processes that grew the metal, it grew it in 3, but all of those are just old cases with one more dose. In 6 that grew an oxide or a nitride, it grew no metal, but nothing else either. For 7 precursors, its temperatures of decomposition were a mean 219 K from the published ones (42% of the absolute temperature; +162 K with its sign), or 120 K (23%; +40 K) if their carbon can become graphite, against 85 K for guessing their median. Many of the published ones are only upper bounds, and one is disputed. On the old cases, which are no test of the changes, it grew the metal in 19 of the 24 that did (RPBE in 4, and rev-vdW-DF2 in 2 if every adsorbate crowds every other), and wrongly in 3 of the 11 that didn't. It was off by 78 K (16%; +58 K) in 18 lowest reported temperatures of growth, against 47 K for guessing, and by 267 K (50%; +255 K) in 8 of decomposition, or 126 K (24%; +37 K) with graphite, against 86 K. Temperatures outside 50 to 650 °C count as those ends, and without graphite 9 of the 15 precursors didn't decompose below 650 °C. Most of the processes that grew the metal burn the ligands of Ru, Rh or Ir, and none confirms the model's growth from a chloride, or of a silicide or an aluminide.", "Against the tabulated enthalpies of 26 whole reactions of 12 precursors (halides, carbonyls and RuO₄), for each molecule of precursor, the mean absolute error was 1.57 eV (47% of the mean size) in rev-vdW-DF2, 1.59 (47%) in r²SCAN+rVV10, 1.94 (57%) in optB88-vdW and 1.76 (52%) in RPBE. Every one was too far uphill in every method, so the methods' spread doesn't show this error. VASP repeated three of them in all but RPBE, and was a further 0.05 to 0.36 eV uphill (2% to 13% of the error). In rev-vdW-DF2, 93 differences between them of over 0.3 eV (5.1 on average) were 15% off, and 95% had the right sign. So rev-vdW-DF2 missed our pass mark (0.5 eV and 15%). For 3 that burn two precursors' ligands, the mean absolute error was 5.53 eV (8.9% of the mean size) in rev-vdW-DF2, 4.46 (7.1%) in r²SCAN+rVV10, 5.67 (9.1%) in optB88-vdW and 4.88 (7.8%) in RPBE. So rev-vdW-DF2 missed our pass mark (the same).", "Against 15 barriers of small molecules on Ru, Rh, Ir and NiAl, derived from measurements (three are those of functionals that match molecular beams, one of them RPBE), the mean absolute error was 0.41 eV (46% of the mean size) in rev-vdW-DF2, 0.50 (55%) in r²SCAN+rVV10, 0.35 (39%) in optB88-vdW and 0.16 (18%) in RPBE. On average rev-vdW-DF2 put the 7 from the gas 0.56 eV (77%) too low, the 5 splittings on the surface 0.29 eV (31%) too low and the 3 recombinations 0.28 eV (22%) too high. In rev-vdW-DF2, 29 differences between them of over 0.2 eV (0.87 on average) were 58% off, and 86% had the right sign. So rev-vdW-DF2 missed our pass mark (0.2 eV and 25%, with differences under 50% off and 85% right in sign). RPBE met it. Trends between faces are barely tested. No measured case had a halogen, a precursor or a large ligand, or was on Mo or a silicide.", "Against 9 binding energies of H, O and small molecules on Ru, Rh and Ir, derived from measurements, the mean absolute error was 0.33 eV (29% of the mean size) in rev-vdW-DF2, 0.49 (43%) in r²SCAN+rVV10, 0.33 (29%) in optB88-vdW and 0.29 (25%) in RPBE. In rev-vdW-DF2, all of them were too strong. RPBE's error is mostly that of NH₃ and two alkanes, which it binds too weakly or not at all. In rev-vdW-DF2, 7 differences between them of over 0.2 eV (0.61 on average) were 25% off, and 100% had the right sign. So rev-vdW-DF2 missed our pass mark (0.2 eV and 25%, with differences under 50% off and 85% right in sign). Trends between faces are barely tested. No measured case had a halogen, a precursor or a large ligand, or was on Mo or a compound."], "this_network": {"fragments": 73, "steps": {"with a saddle": 101, "with no saddle on their lowest proposed path": 2, "with an estimated top": 6, "dropped, since a fragment of theirs falls apart by itself": 4, "left out for want of a value": 1}, "layers": 15, "left_out": ["NH3* + Cl* → NH2* + HCl*"]}, "how_steps_are_given": "Each functional's list is the reaction energy and the barrier (electronic, in eV), and log10 of the rate constant per second at 200, 300 and 400 °C. All are for the bare face, and count from reactants that lie apart, so crowding changes them. A rate is the constant times each reactant's coverage, and a landing's is for one site at its dose's pressure. The bonds and the prefactor are rev-vdW-DF2's, and the prefactor goes with the electronic barrier at 300 °C. The lists of fastest steps rank only scissions, chosen transfers and desorption, and not additions or most other reverse steps, which may be faster.", "cycle": {"simulation": "rev-vdW-DF2's at 75 °C", "outcome": "growth, with solid C favoured; the co-reactant by itself, from the clean face, goes on depositing its own metal", "its mean cycle's balance for each Rh atom, to two figures, without traces but with side reactions, which an endless supply of gas can make huge": "0.9 AlH3(N(CH3)3)(g) + 0.5 [RhCl3]2(g) → Rh(s) + 0.66 AlCl3(g) + 0.24 AlHCl2(g) + 0.9 N(CH3)3(g) + 0.061 Cl2(g) + H2(g) + 0.41 HCl(g)", "doubt": "For its gases to leave at 75 °C, the model's crowding has to weaken their binding: AlHCl2's by at least 1.6 eV. On a real face they may stay, or react in another way.", "route": "One closed route along that cycle's net flows, for one unit of Rh. Others run beside it, so its net reaction needn't be the balance.", "net": {"reaction": "AlH3(N(CH3)3)(g) + 1/2 [RhCl3]2(g) → Rh(s) + AlCl3(g) + N(CH3)3(g) + 3/2 H2(g)", "electronic energy, and free energy at 200, 300 and 400 °C with each gas at 1 bar, in eV": {"rev-vdW-DF2": [-4.68, -5.87, -6.1, -6.33], "r²SCAN+rVV10": [-4.72, -5.91, -6.14, -6.37], "optB88-vdW": [-4.55, -5.75, -5.97, -6.2], "RPBE": [-4.69, -5.88, -6.11, -6.34]}, "agreement": "The functionals agree on the sign at 300 °C, where they differ by up to 0.17 eV, or 3% of its mean size.", "by_other_methods": {"about": "Enthalpy at 298 K, partly from measurement. The gases and the solid's free atoms are in each method, in Gaussians, with rev-vdW-DF2's vibrations. The atoms condense by their elements' measured enthalpies of sublimation (CRC Handbook, 2000), and a compound forms from its elements in rev-vdW-DF2. It has no spin–orbit coupling, whose lowering of a heavy atom would put deposition further downhill. No rate or simulation uses it. Against the tabulated enthalpies of 12 reductions of gaseous halides and oxides by H₂, the mean absolute error was 0.46 eV (20% of the mean size) in ωB97M-V, 0.55 (23%) in ωB97M(2) and 0.35 (15%) in CCSD(T). So ωB97M-V missed our pass mark (0.5 eV and 15%). On the 26 reactions by which the slabs' methods were checked, the mean absolute error was 0.72 eV (21% of the mean size) in ωB97M-V, 0.85 (25%) in ωB97M(2) and 0.32 (9.4%) in CCSD(T). On the 3 that burn ligands, the mean absolute error was 1.68 eV (2.7% of the mean size) in ωB97M-V, 1.68 (2.7%) in ωB97M(2) and 0.32 (2.1%) in CCSD(T) (on the 1 that gave a value). No scored case had Rh or Ir.", "enthalpy_at_25_°C_eV": {"CCSD(T)": -5.52, "ωB97M-V": -5.58, "ωB97M(2)": -5.22}}}, "doses": [{"dose": "RhCl3", "sum": "1/2 [RhCl3]2(g) → RhCl3*", "steps": [{"step": "[RhCl3]2(g) → 2 RhCl3*", "times": "1/2", "rev-vdW-DF2": [-7.93, 0.0, 3.6, 3.5, 3.3], "r²SCAN+rVV10": [-8.68, 0.0, 3.6, 3.5, 3.4], "optB88-vdW": [-7.87, 0.0, 3.6, 3.5, 3.3], "RPBE": [-4.94, 0.0, 2.7, 0.6, -0.9]}]}, {"dose": "AlH3(N(CH3)3)", "sum": "AlH3(N(CH3)3)(g) + RhCl3* → Rh(s) + AlCl3(g) + N(CH3)3(g) + 3/2 H2(g)", "steps": [{"step": "AlH3(N(CH3)3)(g) → AlH3(N(CH3)3)*", "rev-vdW-DF2": [-4.02, 0.0, 4.9, 4.9, 4.9], "r²SCAN+rVV10": [-4.65, 0.0, 4.9, 4.9, 4.9], "optB88-vdW": [-3.84, 0.0, 4.9, 4.9, 4.9], "RPBE": [-2.84, 0.0, 4.9, 4.9, 4.9]}, {"step": "AlH3(N(CH3)3)* → AlH2(N(CH3)3)* + H*, with no saddle by assumption", "note": "Many starts of AlH3(N(CH3)3)* fell apart as they relaxed on the learned potential PET-MAD, so the simulation lets it split and rejoin with no saddle, beside any path that has one. DFT didn't test that.", "reaction_energy_eV": {"rev-vdW-DF2": -0.1, "r²SCAN+rVV10": -0.08, "optB88-vdW": -0.08, "RPBE": -0.09}}, {"step": "AlH2(N(CH3)3)* → AlH(N(CH3)3)* + H*", "rev-vdW-DF2": [-0.07, 0.05, 13.0, 13.1, 13.1], "r²SCAN+rVV10": [-0.04, 0.06, 13.0, 13.1, 13.1], "optB88-vdW": [-0.04, 0.06, 13.0, 13.1, 13.1], "RPBE": [-0.08, 0.05, 13.0, 13.1, 13.1], "bonds_at_the_saddle": "Al–H 2.45 Å", "log10_prefactor": 13.5}, {"step": "AlH(N(CH3)3)* → Al(N(CH3)3)* + H*", "rev-vdW-DF2": [-0.08, 0.04, 13.0, 13.1, 13.1], "r²SCAN+rVV10": [-0.06, 0.06, 13.0, 13.1, 13.1], "optB88-vdW": [-0.05, 0.06, 13.0, 13.1, 13.1], "RPBE": [-0.08, 0.05, 13.0, 13.1, 13.1], "bonds_at_the_saddle": "Al–H 2.47 Å", "log10_prefactor": 13.4}, {"step": "Al(N(CH3)3)* → Al* + N(CH3)3*", "rev-vdW-DF2": [0.29, 1.11, 2.1, 4.1, 5.5], "r²SCAN+rVV10": [0.28, 1.25, 0.7, 2.9, 4.4], "optB88-vdW": [0.27, 1.07, 2.5, 4.4, 5.8], "RPBE": [0.9, 1.17, 1.4, 3.5, 5.0], "bonds_at_the_saddle": "Al–N 3.31 Å", "log10_prefactor": 13.8}, {"step": "N(CH3)3* → N(CH3)3(g)", "rev-vdW-DF2": [1.33, 1.33, 3.6, 5.9, 7.5], "r²SCAN+rVV10": [1.6, 1.6, 0.7, 3.5, 5.4], "optB88-vdW": [1.4, 1.4, 2.8, 5.2, 6.9], "RPBE": [0.1, 0.1, 13.0, 13.1, 13.1], "log10_prefactor": 17.6}, {"step": "RhCl3* + Al* → RhCl2* + AlCl*", "note": "Its lowest proposed path had no saddle. Any further barrier is the height of a pose on that path over the lowest one.", "rev-vdW-DF2": [-0.83, 0.0, 12.6, 12.5, 12.4], "r²SCAN+rVV10": [-0.9, 0.0, 12.3, 12.2, 12.2], "optB88-vdW": [-0.85, 0.0, 12.3, 12.2, 12.2], "RPBE": [-1.29, 0.0, 13.0, 13.1, 13.1], "log10_prefactor": 12.5}, {"step": "RhCl2* → RhCl* + Cl*", "rev-vdW-DF2": [0.17, 0.32, 9.2, 9.8, 10.2], "r²SCAN+rVV10": [0.16, 0.32, 9.2, 9.8, 10.2], "optB88-vdW": [0.18, 0.31, 9.3, 9.9, 10.3], "RPBE": [0.17, 0.29, 9.5, 10.1, 10.5], "bonds_at_the_saddle": "Rh–Cl 3.07 Å", "log10_prefactor": 12.6}, {"step": "RhCl* → Rh* + Cl*", "rev-vdW-DF2": [-0.02, 0.23, 10.1, 10.5, 10.8], "r²SCAN+rVV10": [-0.03, 0.24, 10.0, 10.4, 10.8], "optB88-vdW": [0.03, 0.26, 9.7, 10.2, 10.6], "RPBE": [0.07, 0.32, 9.2, 9.7, 10.2], "bonds_at_the_saddle": "Rh–Cl 2.86 Å", "log10_prefactor": 12.5}, {"step": "AlCl* + Cl* → AlCl2*", "rev-vdW-DF2": [0.22, 0.39, 8.5, 9.3, 9.8], "r²SCAN+rVV10": [0.27, 0.44, 8.1, 8.9, 9.5], "optB88-vdW": [0.14, 0.34, 9.1, 9.7, 10.2], "RPBE": [0.07, 0.3, 9.5, 10.1, 10.5], "bonds_at_the_saddle": "Al–Cl 2.38 Å", "log10_prefactor": 12.7}, {"step": "AlCl2* + Cl* → AlCl3*", "rev-vdW-DF2": [0.25, 0.34, 9.0, 9.6, 10.1], "r²SCAN+rVV10": [0.26, 0.35, 8.9, 9.5, 10.0], "optB88-vdW": [0.17, 0.29, 9.5, 10.0, 10.4], "RPBE": [0.14, 0.29, 9.5, 10.0, 10.4], "bonds_at_the_saddle": "Al–Cl 2.50 Å", "log10_prefactor": 12.6}, {"step": "AlCl3* → AlCl3(g)", "rev-vdW-DF2": [2.13, 2.13, -5.6, -1.8, 0.8], "r²SCAN+rVV10": [2.53, 2.53, -9.9, -5.4, -2.2], "optB88-vdW": [2.13, 2.13, -5.6, -1.9, 0.7], "RPBE": [0.93, 0.93, 7.1, 8.6, 9.7], "log10_prefactor": 16.8}, {"step": "2 H* → H2*", "times": "3/2", "rev-vdW-DF2": [0.57, 0.59, 7.6, 8.9, 9.8], "r²SCAN+rVV10": [0.62, 0.63, 7.1, 8.5, 9.4], "optB88-vdW": [0.53, 0.57, 8.1, 9.3, 10.1], "RPBE": [0.53, 0.55, 8.1, 9.3, 10.1], "bonds_at_the_saddle": "H–H 1.17 Å", "log10_prefactor": 14.1}, {"step": "H2* → H2(g)", "times": "3/2", "rev-vdW-DF2": [0.47, 0.47, 9.4, 10.2, 10.7], "r²SCAN+rVV10": [0.65, 0.65, 7.4, 8.6, 9.3], "optB88-vdW": [0.39, 0.39, 10.3, 10.9, 11.3], "RPBE": [0.22, 0.22, 12.0, 12.3, 12.6], "log10_prefactor": 14.3}, {"step": "Rh* → Rh(s)", "reaction_energy_eV": {"rev-vdW-DF2": -1.55, "r²SCAN+rVV10": -1.62, "optB88-vdW": -1.47, "RPBE": -1.36}}]}]}, "competing_reactions": {"fastest_steps_of_each_reactant_and_ligand": {"RhCl3*": [{"step": "RhCl3* → RhCl2* + Cl*, with no saddle by assumption", "note": "Many starts of RhCl3* fell apart as they relaxed on the learned potential PET-MAD, so the simulation lets it split and rejoin with no saddle, beside any path that has one. DFT didn't test that.", "reaction_energy_eV": {"rev-vdW-DF2": -0.32, "r²SCAN+rVV10": -0.42, "optB88-vdW": -0.25, "RPBE": -0.26}}, {"step": "RhCl3* + Al* → RhCl2* + AlCl*", "values": "as above"}, {"step": "RhCl3* + AlH2* → AlH2Cl* + RhCl2*", "note": "Its top isn't a converged saddle, but is held where a learned potential's was.", "rev-vdW-DF2": [-0.92, 0.1, 11.1, 11.3, 11.4], "r²SCAN+rVV10": [-1.06, 0.1, 11.1, 11.3, 11.4], "optB88-vdW": [-0.88, 0.08, 11.3, 11.5, 11.6], "RPBE": [-1.22, 0.17, 10.4, 10.7, 10.9], "log10_prefactor": 12.2}, {"step": "RhCl3* → RhCl3(g)", "rev-vdW-DF2": [4.92, 4.92, -34.0, -25.0, -18.8], "r²SCAN+rVV10": [5.32, 5.32, -38.2, -28.5, -21.7], "optB88-vdW": [4.88, 4.88, -33.6, -24.7, -18.5], "RPBE": [3.1, 3.1, -14.5, -9.0, -5.1], "log10_prefactor": 18.2}], "AlH3(N(CH3)3)*": [{"step": "AlH3(N(CH3)3)* → AlH2(N(CH3)3)* + H*", "rev-vdW-DF2": [-0.1, 0.04, 13.0, 13.1, 13.1], "r²SCAN+rVV10": [-0.08, 0.06, 13.0, 13.1, 13.1], "optB88-vdW": [-0.08, 0.05, 13.0, 13.1, 13.1], "RPBE": [-0.09, 0.06, 13.0, 13.1, 13.1], "bonds_at_the_saddle": "Al–H 2.38 Å", "log10_prefactor": 13.5}, {"step": "AlH3(N(CH3)3)* → AlH3* + N(CH3)3*", "rev-vdW-DF2": [0.35, 1.49, -1.6, 1.0, 2.9], "r²SCAN+rVV10": [0.4, 1.61, -2.9, -0.1, 1.9], "optB88-vdW": [0.28, 1.45, -1.2, 1.3, 3.1], "RPBE": [0.73, 1.54, -2.1, 0.6, 2.5], "bonds_at_the_saddle": "Al–N 3.30 Å", "log10_prefactor": 14.1}, {"step": "AlH3(N(CH3)3)* → AlH3(N(CH3)3)(g)", "rev-vdW-DF2": [4.02, 4.02, -25.0, -17.7, -12.6], "r²SCAN+rVV10": [4.65, 4.65, -31.7, -23.3, -17.4], "optB88-vdW": [3.84, 3.84, -23.1, -16.1, -11.3], "RPBE": [2.84, 2.84, -12.4, -7.3, -3.8], "log10_prefactor": 17.6}], "N(CH3)3*": [{"step": "N(CH3)3* → CH3N(CH2)CH3* + H*", "rev-vdW-DF2": [-0.17, 0.7, 6.8, 7.9, 8.6], "r²SCAN+rVV10": [-0.23, 0.68, 6.9, 8.0, 8.7], "optB88-vdW": [-0.07, 0.81, 5.6, 6.8, 7.7], "RPBE": [-0.01, 0.84, 5.2, 6.6, 7.5], "bonds_at_the_saddle": "C–H 1.47 Å", "log10_prefactor": 14.0}, {"step": "N(CH3)3* → N(CH3)3(g)", "values": "as above"}]}, "the_precursor_alone": {"about": "One dose and purge of the precursor on the clean face at 400 °C, in rev-vdW-DF2's simulation.", "gases_given_off_less_taken_up_per_nm2": {"Cl2(g)": 120, "[RhCl3]2(g)": -34, "RhCl3(g)": -18, "Cl(g)": 0.0066}, "left_on_each_nm2": {"Cl*": 7.1}, "doubt": "For its gases to leave at 400 °C, the model's crowding has to weaken their binding: Cl2's by at least 2.1 eV. On a real face they may stay, or react in another way.", "one_of_its_routes": "[RhCl3]2(g) → 2 Rh(s) + 3 Cl2(g)", "steps": [{"step": "[RhCl3]2(g) → 2 RhCl3*", "values": "as above"}, {"step": "RhCl3* → RhCl2* + Cl*, with no saddle by assumption", "times": "2", "values": "as above"}, {"step": "RhCl2* → RhCl* + Cl*", "times": "2", "values": "as above"}, {"step": "RhCl* → Rh* + Cl*", "times": "2", "values": "as above"}, {"step": "2 Cl* → Cl2(g)", "times": "3", "note": "No minimum was found for Cl2*, whose pieces stand for it.", "rev-vdW-DF2": [4.38, 4.38, -30.0, -22.0, -16.4], "r²SCAN+rVV10": [5.01, 5.01, -36.7, -27.6, -21.2], "optB88-vdW": [4.31, 4.31, -29.2, -21.4, -15.9], "RPBE": [3.31, 3.31, -18.7, -12.7, -8.5], "log10_prefactor": 16.4}, {"step": "Rh* → Rh(s)", "times": "2", "values": "as above"}]}, "by_thermodynamics": {"about": "Each reactant's most favourable overall reaction by itself or with the film, whatever its rate, among the calculated solids and this network's gases, by rev-vdW-DF2's free energy at 300 °C.", "RhCl3": "none", "AlH3(N(CH3)3)": {"reaction": "AlH3(N(CH3)3)(g) → AlN(s) + 3 CH4(g)", "electronic energy, and free energy at 200, 300 and 400 °C with each gas at 1 bar, in eV": {"rev-vdW-DF2": [-4.87, -5.97, -6.21, -6.44], "r²SCAN+rVV10": [-5.29, -6.39, -6.63, -6.86], "optB88-vdW": [-4.94, -6.04, -6.27, -6.5], "RPBE": [-4.98, -6.09, -6.32, -6.55]}, "agreement": "The functionals agree on the sign at 300 °C, where they differ by up to 0.42 eV, or 7% of its mean size."}}, "decomposition_in_the_gas": {"method": "Single points in Gaussian bases in our DFT code, on PBE0-D3(BJ) structures, for the single steps that a search with the learned potential OrbMol-v2 found likeliest. Saddles have transition-state theory's rates, and bonds that break without one a ceiling, from rejoining at every collision. The rates are for 10 Pa of the vapour in 100 Pa of N2, and are forward ones alone, so less is lost where the products rejoin. Surfaces, chains and routes of several steps aren't counted, and can be far faster. Against 5 measured rates of silanes' and aluminium alkyls' eliminations at high pressure, the rates were off by a mean factor of 18.1 in ωB97M-V, 19.8 in PBE0-D3(BJ) and 86.0 in r²SCAN-D4. As free-energy barriers, in ωB97M-V, 8 differences between them of over 0.2 eV (0.68 on average) were 29% off, and 100% had the right sign. So ωB97M-V missed our pass mark (tenfold, with differences under 50% off and 85% right in sign). No transition metal's rate was checked, nor the slowing at low pressure. These rates aren't in the simulation.", "RhCl3": {"fastest_at_400_°C": "RhCl3 → RhCl2 + Cl", "doubts": ["These are the rates of the route through single RhCl3 alone, and neither the vapour's rate nor a ceiling on it: at 300 °C it's mostly oligomers, which may decompose far faster by themselves.", "Some of these results are doubtful; see the notes after them."], "log10 of the calculated channels' forward rate per second at 200, 300 and 400 °C": {"ωB97M-V": [-12.2, -7.0, -3.5], "PBE0-D3(BJ)": [-12.3, -7.2, -3.6], "r²SCAN-D4": [-15.4, -9.7, -5.8], "ωB97M(2)": [-15.4, -9.7, -5.7], "CCSD(T)": [-13.5, -8.1, -4.4]}, "notes_on_the_results": {"doubts": ["The splitting of Rh2Cl6 isn't counted as decomposition. In ωB97M-V, under 0.1% of the formula units in 10 Pa are single RhCl3 at 100 °C, and 17.1% at 400 °C. The total lacks their reactions with each other, and the oligomers' own channels.", "The fastest channel, RhCl3 → RhCl2 + Cl, needs a change of spin, so its real rate may be lower by many powers of ten."]}}, "AlH3(N(CH3)3)": {"fastest_at_400_°C": "AlH3(N(CH3)3) → AlH3 + N(CH3)3", "log10 of a ceiling on the calculated channels' forward rate per second at 200, 300 and 400 °C": {"ωB97M-V": [2.3, 4.2, 5.3], "PBE0-D3(BJ)": [2.3, 4.2, 5.3], "r²SCAN-D4": [2.0, 4.1, 5.2], "ωB97M(2)": [2.2, 4.2, 5.3], "CCSD(T)": [2.1, 4.1, 5.3]}}}}, "simulated_growth": {"about": "Simulated every 25 °C. Growth is the metal's atoms a nm² in the last cycle, and counts from 0.15. It's unlimited, as in chemical vapour deposition, if it's over 30 or if a dose of the precursor by itself still deposits over a quarter as much after 200 to 1,900 s of it, on the shared steps, which lack any traps or routes that this cycle's add. That deposit may then still be changing, by tenfold or more. What one reactant deposits otherwise is named at about that share, and etching is a net loss of the metal. Such rates assume an endless supply of gas. Self-limited growth needn't be saturated, since the cycle may clear the residues that stop a reactant by itself. A window is where growth is self-limited, the metal's share of the deposit is within 9 at.% of the film's, the precursor doesn't go on depositing with its residues, and no foreign solid is named. One is named only if it's favoured at the end of every dose (in unlimited growth, of the precursor's), among the elements and the incomplete set of compounds, nearly all binary, that were calculated. The face also has to hold over one atom a nm² of each of its foreign elements, even if only in whole ligands, so a solid may be favoured within a window too. Of several, the one that gains most for each of its atoms is named, though another may be more stable. Where the cycles swing, and no solid passes that test in all of them, one that passes it in over half of them is named. All four functionals put every checked deposition from a halide, a carbonyl or RuO4 too far uphill, by about half of its enthalpy's mean size, so a lack of growth, or etching, may be false even where they agree.", "doubt": "No calculated solid limits how fast AlHCl2 can leave, so that volatility is assumed. AlCl or AlCl3 leaves as fast as its vapour pressure in the model allows at 175 to 250 °C in rev-vdW-DF2; 275 to 375 °C in r²SCAN+rVV10; 75 and 150 to 225 °C in optB88-vdW. That rate is an upper bound, and the pressure can be several powers of ten off, so any etching, onset or end of growth there is unsure. In rev-vdW-DF2, if it is as volatile as RhI3, RhCl3's dose is over 10,000 times its vapour pressure at 50 to 575 °C, so it would probably just condense there. The model doesn't let it, so any growth there may be false. At 75 and 175 to 200 °C in rev-vdW-DF2; 300 to 325 °C in r²SCAN+rVV10; 50, 100 and 150 to 175 °C in optB88-vdW the cycles don't settle, but swing, and their mean is given. Such swings need the model's uniform layer, and may not be real. Near or below the simulated amounts of AlCl*, DFT's layers rebuild the face or react, so their saturation is unsure, and a real face may go on reacting. Whether rev-vdW-DF2 has a window rests on which adsorbates are assumed to crowd each other.", "rev-vdW-DF2": {"outcomes": {"50 °C": "no growth of Rh, with solid RhAl favoured", "75 °C": "growth, with solid C favoured; the co-reactant by itself, from the clean face, goes on depositing its own metal", "100 °C": "growth, with solid RhAl favoured; the co-reactant by itself, from the clean face, goes on depositing its own metal", "125 °C": "no growth of Rh, with solid RhAl favoured; the co-reactant by itself, from the clean face, goes on depositing its own metal", "150 °C": "no growth of Rh, with solid C favoured; the co-reactant by itself, from the clean face, goes on depositing its own metal", "175 °C": "growth, off the film's composition, with solid RhAl favoured; the co-reactant by itself, from the clean face, goes on depositing its own metal", "200 to 225 °C": "the cycles deposit an excess of the co-reactant's metal, off the film's composition, with solid RhAl favoured; the co-reactant by itself, from the clean face, goes on depositing its own metal", "250 to 275 °C": "the cycles deposit an excess of the co-reactant's metal, off the film's composition, with solid C favoured; the co-reactant by itself, from the clean face, goes on depositing its own metal", "300 to 650 °C": "unlimited growth, off the film's composition, with solid C favoured; the co-reactant by itself, from the clean face, goes on depositing its own metal"}, "°C": [100, 150, 200, 250, 300, 350, 400], "Rh in a cycle": [3.1, 0.011, 3.2, 29, 31, 36, 80], "Al in a cycle": [0, -0.034, 270, 22000, 320000, 2300000, 10000000], "Rh from the precursor alone": [0, 0, 0.014, 0.25, 1.9, 11, 83], "atoms from AlH3(N(CH3)3) alone, in one dose after a long exposure of the clean face": [5.7, 220, 4600, 55000, 420000, 2400000, 10000000], "where_the_layer_swings_from_cycle_to_cycle_so_that_the_last_ones'_mean_is_given": "75 and 175 to 200 °C", "at_50_°C_where_the_cycles_give_no_growth": {"left_on_each_nm2": {"Al*": 5.0, "Al(N(CH3)3)*": 3.4, "RhCl3*": 1.8, "RhCl2*": 1.7}, "most_limiting_step": "Al(N(CH3)3)* → Al* + N(CH3)3*, in the dose and purge of AlH3(N(CH3)3). Its barrier on the bare face is 1.11 eV. Made ten times faster both ways, it raises the growth a few cycles later from 0.0014 to 0.0025, the most of 9 tried that pile up no residue. Over the last 20 of 200 more cycles the mean growth is 0.28 with that haste, and 0.13 without."}}, "r²SCAN+rVV10": {"outcomes": {"50 °C": "no growth of Rh, with solid AlCl3 favoured", "75 to 100 °C": "no growth of Rh, with solid RhAl favoured", "125 °C": "growth, with solid C favoured; the co-reactant by itself, from the clean face, goes on depositing its own metal", "150 °C": "growth, with solid RhAl favoured; the co-reactant by itself, from the clean face, goes on depositing its own metal", "175 to 250 °C": "no growth of Rh, with solid C favoured; the co-reactant by itself, from the clean face, goes on depositing its own metal", "275 °C": "unlimited growth, off the film's composition, with solid C favoured; the co-reactant by itself, from the clean face, goes on depositing its own metal", "300 °C": "the cycles deposit an excess of the co-reactant's metal, off the film's composition, with solid C favoured; the co-reactant by itself, from the clean face, goes on depositing its own metal", "325 to 650 °C": "unlimited growth, off the film's composition, with solid C favoured; the co-reactant by itself, from the clean face, goes on depositing its own metal"}, "°C": [100, 150, 200, 250, 300, 350, 400], "Rh in a cycle": [0.022, 3.7, 0, 0.028, 1.7, 3.4, 31], "Al in a cycle": [0, 0, 0, -0.0081, 480, 12000, 770000], "Rh from the precursor alone": [0, 0, 0, 0.013, 0.33, 1.6, 4.5], "atoms from AlH3(N(CH3)3) alone, in one dose after a long exposure of the clean face": [0.094, 6.7, 160, 2600, 26000, 190000, 960000], "still_changing_in_the_last_cycle": "100 °C", "where_the_layer_swings_from_cycle_to_cycle_so_that_the_last_ones'_mean_is_given": "300 to 325 °C", "at_100_°C_where_the_cycles_give_no_growth": {"left_on_each_nm2": {"Al*": 11, "H*": 3.6, "Al(N(CH3)3)*": 3.4, "RhCl3*": 2.0}, "most_limiting_step": "None was confirmed. Making RhCl2* → RhCl* + Cl* ten times faster both ways raises the growth a few cycles later from 0.027 to 0.051, the most of 8 tried that pile up no residue, but that gain fades. Over the last 20 of 200 more cycles the mean growth is 0.093 with that haste, and 0.12 without. No other step was followed so long."}}, "optB88-vdW": {"outcomes": {"50 °C": "no growth of Rh, with solid RhAl favoured; the co-reactant by itself, from the clean face, goes on depositing its own metal", "75 °C": "growth, with solid C favoured; the co-reactant by itself, from the clean face, goes on depositing its own metal", "100 °C": "growth, with solid RhAl favoured; the co-reactant by itself, from the clean face, goes on depositing its own metal", "125 °C": "no growth of Rh, with solid C favoured; the co-reactant by itself, from the clean face, goes on depositing its own metal", "150 °C": "growth, with solid C favoured; the co-reactant by itself, from the clean face, goes on depositing its own metal", "175 °C": "growth, off the film's composition, with solid C favoured; the co-reactant by itself, from the clean face, goes on depositing its own metal", "200 °C": "growth, off the film's composition, with solid RhAl favoured; the co-reactant by itself, from the clean face, goes on depositing its own metal", "225 °C": "the cycles deposit an excess of the co-reactant's metal, off the film's composition, with solid RhAl favoured; the co-reactant by itself, from the clean face, goes on depositing its own metal", "250 to 300 °C": "the cycles deposit an excess of the co-reactant's metal, off the film's composition, with solid C favoured; the co-reactant by itself, from the clean face, goes on depositing its own metal", "325 to 650 °C": "unlimited growth, off the film's composition, with solid C favoured; the co-reactant by itself, from the clean face, goes on depositing its own metal"}, "°C": [100, 150, 200, 250, 300, 350, 400], "Rh in a cycle": [1.2, 0.2, 3.9, 28, 30, 33, 65], "Al in a cycle": [0, 0, 18, 42000, 660000, 4600000, 11000000], "Rh from the precursor alone": [0, 0, 0.0075, 0.18, 1.3, 8.2, 54], "atoms from AlH3(N(CH3)3) alone, in one dose after a long exposure of the clean face": [16, 620, 12000, 130000, 910000, 4800000, 11000000], "earlier_cycles_that_did_grow_where_the_last_doesn't,_if_ten_or_more": {"125 °C": 13}, "where_the_layer_swings_from_cycle_to_cycle_so_that_the_last_ones'_mean_is_given": "50, 100 and 150 to 175 °C", "at_50_°C_where_the_cycles_give_no_growth": {"left_on_each_nm2": {"Al*": 11, "Al(N(CH3)3)*": 2.8, "AlCl*": 2.1, "RhCl2*": 1.7}}}, "RPBE": {"outcomes": {"50 °C": "no growth of Rh, with solid AlCl3 favoured", "75 °C": "no growth of Rh, with solid RhAl favoured", "100 to 125 °C": "growth, with solid RhAl favoured; the co-reactant by itself, from the clean face, goes on depositing its own metal", "150 °C": "growth; the co-reactant by itself, from the clean face, goes on depositing its own metal", "175 to 250 °C": "the cycles deposit an excess of the co-reactant's metal, off the film's composition; the co-reactant by itself, from the clean face, goes on depositing its own metal", "275 °C": "unlimited growth, off the film's composition; the co-reactant by itself, from the clean face, goes on depositing its own metal", "300 to 650 °C": "unlimited growth, off the film's composition, with solid C favoured; the co-reactant by itself, from the clean face, goes on depositing its own metal"}, "°C": [100, 150, 200, 250, 300, 350, 400], "Rh in a cycle": [1.3, 19, 21, 23, 56, 220, 810], "Al in a cycle": [0, 0, 500, 11000, 110000, 710000, 3300000], "Rh from the precursor alone": [0.0055, 0.41, 2.0, 5.4, 40, 230, 960], "atoms from AlH3(N(CH3)3) alone, in one dose after a long exposure of the clean face": [0.64, 37, 940, 13000, 110000, 710000, 3300000], "at_75_°C_where_the_cycles_give_no_growth": {"left_on_each_nm2": {"Al(N(CH3)3)*": 3.4, "RhCl3*": 2.9, "Cl*": 0.093}, "most_limiting_step": "Al(N(CH3)3)* → Al* + N(CH3)3*, in the dose and purge of AlH3(N(CH3)3). Its barrier on the bare face is 1.17 eV. Made ten times faster both ways, it raises the growth a few cycles later from 0.094 to 0.94, the most of 14 tried that pile up no residue. Over the last 20 of 200 more cycles the mean growth is 0.94 with that haste, and 0.094 without."}}, "rev-vdW-DF2, if every adsorbate crowds every other": {"50 to 75 °C": "no growth of Rh, with solid RhAl favoured", "100 to 125 °C": "no growth of Rh, with solid C favoured", "150 to 200 °C": "no growth of Rh, with solid RhAl favoured", "225 °C": "self-limited growth, with solid RhAl favoured", "250 to 275 °C": "unlimited growth, with solid RhAl favoured", "300 °C": "self-limited growth", "325 to 650 °C": "unlimited growth"}, "rev-vdW-DF2, if a metal atom can join or leave the film with one halogen, as at a kink": {"50 °C": "no growth of Rh, with solid RhAl favoured", "75 to 100 °C": "growth, with solid C favoured; the co-reactant by itself, from the clean face, goes on depositing its own metal", "125 °C": "no growth of Rh, with solid RhAl favoured; the co-reactant by itself, from the clean face, goes on depositing its own metal", "150 °C": "no growth of Rh, with solid C favoured; the co-reactant by itself, from the clean face, goes on depositing its own metal", "175 °C": "growth, off the film's composition, with solid RhAl favoured; the co-reactant by itself, from the clean face, goes on depositing its own metal", "200 to 225 °C": "the cycles deposit an excess of the co-reactant's metal, off the film's composition, with solid RhAl favoured; the co-reactant by itself, from the clean face, goes on depositing its own metal", "250 to 275 °C": "the cycles deposit an excess of the co-reactant's metal, off the film's composition, with solid C favoured; the co-reactant by itself, from the clean face, goes on depositing its own metal", "300 to 650 °C": "unlimited growth, off the film's composition, with solid C favoured; the co-reactant by itself, from the clean face, goes on depositing its own metal"}}, "one_simulated_cycle": {"about": "The mean of the last 25 of the 100 cycles, which swing, of rev-vdW-DF2's simulation at 75 °C, on each nm². Only the largest amounts are given.", "doses": [{"dose": "RhCl3", "gases_given_off_less_taken_up": {"[RhCl3]2(g)": -0.52, "HCl(g)": 0.34, "N(CH3)3(g)": 0.28, "AlCl3(g)": 0.11, "Cl2(g)": 0.064, "H2(g)": 0.031}, "left_after_its_purge": {"Al(N(CH3)3)*": 3.0, "RhCl3*": 2.2, "Cl*": 1.0, "RhCl2*": 0.78, "AlCl3*": 0.43, "H*": 0.13}}, {"dose": "AlH3(N(CH3)3)", "gases_given_off_less_taken_up": {"H2(g)": 1.0, "AlH3(N(CH3)3)(g)": -0.94, "N(CH3)3(g)": 0.66, "AlCl3(g)": 0.58, "AlHCl2(g)": 0.25, "HCl(g)": 0.086}, "left_after_its_purge": {"Al(N(CH3)3)*": 3.2, "Cl*": 2.1, "RhCl3*": 1.7, "H*": 0.53, "RhCl2*": 0.26, "AlCl3*": 0.13}}]}, "simulated_window_up_to_400_°C": {"rev-vdW-DF2": "none", "r²SCAN+rVV10": "none", "optB88-vdW": "none", "RPBE": "none", "agreement": "No functional has one.", "rev-vdW-DF2, if every adsorbate crowds every other": "300 °C", "rev-vdW-DF2, if the steps whose tops weren't found have no barrier": "none", "rev-vdW-DF2, if a metal atom can join or leave the film with one halogen, as at a kink": "none"}}